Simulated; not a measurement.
{"formula": "BaAu2SiSe4", "space_group": "I222", "property": "spin–orbit splittings at the band edges", "method": {"name": "r²SCAN with spin–orbit coupling", "program": "dft", "known_error": "In our tests on 11 semiconductors with no atom heavier than tellurium, r²SCAN's split-off energies were typically 5% under the measured ones (in Carrier and Wei, arXiv:cond-mat/0403409), while its gaps are usually too narrow, and its spin splittings have had only one test against measurement (Sakano et al., arXiv:1205.3005)."}, "notes": ["The bands, and so the gap, were made self-consistent with spin–orbit coupling, with no atom moved.", "Coordinates of k are in the reciprocal axes of the conventional cell."], "caution": "The crystal's structure or ground state is in some doubt; see the notes after the results.", "structure": {"cell": {"a": 6.599, "b": 7.921, "c": 8.252}, "sites": [["Ba", "2a", 0, 0, 0], ["Au", "4j", 0, 0.5, 0.1762], ["Si", "2c", 0, 0, 0.5], ["Se", "8k", 0.1929, 0.1739, 0.6605]], "relaxed_in": "r²SCAN+rVV10", "starting_structure": "a calculated one, made by putting other elements into a structure from the Materials Project or the Crystallography Open Database and relaxing it with the learned potential PET-OMat"}, "values": {"r²SCAN_gap_without_the_coupling_eV": 0.96, "r²SCAN_gap_with_the_coupling_eV": 0.91, "valence_top_at": "near k = (0.04, 0, 1)", "conduction_bottom_at": "Γ", "valence_spin_splitting_meV": 17, "valence_spin_splitting_coefficient_α_eV_Å": 0.32, "conduction_spin_splitting_meV": 0, "conduction_spin_splitting_coefficient_α_eV_Å": 0.18}, "ground_state": {"method": "r²SCAN+rVV10", "program": "dft", "energy_above_hull_meV_per_atom": 26, "magnetic_order": "none"}, "notes_on_the_results": {"notes": ["Without the coupling, neither edge is a threefold level that lies clear of the other bands, so no split-off energy is given.", "Spins at the valence edge: the band's two branches lie 17 meV apart. The edge lies 0.040 Å⁻¹ from the zone-boundary point k = (0, 0, 1), where time reversal makes them meet, and 5.6 meV higher than the band there. Near that point they part by 2αk, with a linear coefficient α of 0.32 eV Å along [0 1 0] and 0.21 across it. The edge's offset is partly in a direction with less splitting, and parts the levels only as 0.026 Å⁻¹ would at the largest α. The spins point towards the point or away from it, in a radial pattern, one way where k lies along [0 1 0] and the other way where it lies across that. Their component along any one axis makes up at most 55% of their squared length, with each direction of k weighted by its splitting squared. Rashba's pattern makes up 0% of the spins' squared length, with the same weights.", "Spins at the conduction edge: the band's two branches lie within 1 meV of each other. Near Γ they part by 2αk, with a linear coefficient α of 0.18 eV Å across [0 0 1] and next to nothing along it. The spins turn the opposite way to k as k goes round the point, in Dresselhaus's pattern. Their component along any one axis makes up at most 52% of their squared length, with each direction of k weighted by its splitting squared. Rashba's pattern makes up 0% of the spins' squared length, with the same weights.", "The remaining notes are on the crystal's structure and ground state.", "At its size, the gap in r²SCAN+rVV10 is typically 20 to 40% too narrow, by our tests, and can be under half the real one."]}, "run_times": {"this_property": ["r²SCAN single point, 2 runs (8 atoms): 12 s (45 k-points) and 21 s (192 k-points) on 4 vCPUs (AMD EPYC).", "r²SCAN single point with band energies, 2 runs (8 atoms, 96 k-points): 18 s (bands at 8 k-points) and 42 s (bands at 95 k-points) on 4 vCPUs (AMD EPYC).", "r²SCAN+SOC single point with band energies (8 atoms, 4×4×4 k-mesh, with a search for the band edges over many further k-points): 39 s on 16 vCPUs (AMD EPYC).", "Together these used 17 vCPU-minutes."]}}